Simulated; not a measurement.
{"formula": "V2CP", "space_group": "P6_3/mmc", "property": "electron–phonon coupling and superconductivity", "method": {"name": "Harmonic phonons and their coupling to the electrons by linear response in r²SCAN, without spin–orbit coupling, and then the isotropic Eliashberg equations, with an assumed μ* of 0.13, the conventional value (arXiv:cond-mat/9604124), which we take at the phonons' root mean square energy", "program": "dft", "known_error": "In our tests on 39 superconductors it gave 0.3 to 5.5 times the measured transition temperature, and typically 1.3 times, on 20 its λ was typically 1.5 times the value inferred from experiment, and a few metals that hardly superconduct, or don't, got transitions of up to 12 K."}, "notes": ["The mesh of phonons stands for a supercell 12 Å wide. The electrons' smearing of 0.4 eV, with which the phonons were calculated, can hide a weak charge-density wave. For the sums over the Fermi surface, the phonons and their coupling were interpolated onto a much denser mesh.", "In our test, V and two compounds of Ni got three to five times their measured transitions, and other crystals that are rich in V, Cr or Ni may too.", "A transition temperature of zero means that none was found down to 0.1 K.", "Our own script gets the gap at 0 K, which is Δ and not 2Δ, from the isotropic transition by Mitrović's fit, the coherence length from that gap, and the penetration depth from λ and the plasma energy, as means over directions for a crystal without defects."], "caution": "Some of these results are doubtful; see the notes after them.", "values": {"electron_phonon_coupling_lambda": 0.35, "lambda_by_the_element_that_moves": {"V": 0.22, "C": 0.06, "P": 0.07}, "three_lowest_branches_share_of_lambda_percent": 21, "most_strongly_coupled_share_of_the_zone_that_gives_half_of_lambda_percent": 41, "superconducting_temperature_K": 0.2, "superconducting_temperature_at_other_mu_star_K": {"0.10": 0.66, "0.16": 0}, "superconducting_temperature_anisotropic_K": 0.25, "superconducting_temperature_by_mcmillans_formula_K": 0.22, "superconducting_temperature_by_allen_and_dynes_formula_K": 0.23, "superconducting_gap_meV": 0.03, "london_penetration_depth_nm": 55, "coherence_length_nm": 2200, "sommerfeld_coefficient_with_phonon_enhancement_mJ_per_K2_per_mol_of_formula_units": 5.1, "states_of_both_spins_at_fermi_level_per_eV_per_atom": 0.4, "plasma_energy_eV": 4.2, "root_mean_square_fermi_speed_1e6_m_per_s": 0.43, "coupling_weighted_logarithmic_mean_phonon_energy_meV": 36, "coupling_weighted_root_mean_square_phonon_energy_meV": 43, "lambda_times_mean_square_phonon_energy_meV2": 660, "phonon_energy_below_which_half_of_lambda_lies_meV": 34, "highest_phonon_energy_meV": 82}, "structure": {"cell": {"a": 3.067, "c": 10.817}, "sites": [["V", "4f", "1/3", "2/3", 0.5984], ["C", "2a", 0, 0, 0], ["P", "2c", "1/3", "2/3", 0.25]], "relaxed_in": "r²SCAN", "starting_structure": "a calculated one from the Materials Project"}, "ground_state": {"method": "r²SCAN", "program": "dft", "energy_above_hull_meV_per_atom": 0, "magnetic_order": "none"}, "notes_on_the_results": {"notes": ["The anisotropic transition temperature is from equations that let the gap vary over the Fermi surface, and follow the density of states away from the Fermi level. At a quarter of that temperature, the middle 90% of the states at the Fermi level have gaps of 0.024 to 0.047 meV, a spread of 66% of their mean. With a transition under 1 K, that spread is unsure, and isn't among the values.", "With an eighth of the points on the mesh for the Fermi surface, λ comes out 1% lower, and the transition within 0.1 K. The full mesh's density of states is within 3% of the converged one. The phonons' own mesh wasn't refined."]}, "run_times": {"this_property": ["r²SCAN single point, 2 runs (8 atoms): 4 s (192 k-points) and 8 s (1,280 k-points) on 4 vCPUs (AMD EPYC).", "r²SCAN relaxation (8 atoms, 576 k-points, 4 steps): 11 s on 4 vCPUs (AMD EPYC).", "r²SCAN DFPT electron–phonon coupling with its ground state, Boltzmann resistivity and Eliashberg equations (8 atoms, 864 k-points, 32-point q-mesh, 10,976-point fine k- and q-mesh): 15 min on 60 vCPUs (Intel Xeon).", "Together these used 15 vCPU-hours."]}}